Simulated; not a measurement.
{"formula": "CaSe", "space_group": "Fm-3m", "property": "point defect", "of": {"defect": "F on Se's site"}, "method": {"name": "DD-RSH-CAM supercell at one k-point, with the atoms held where r²SCAN+rVV10 left them after a search in PBEsol, and corrected for its size", "program": "VASP 6.6.1, with our DFT code for the band gap and the permittivities, and pydefect 0.10.1 for the correction", "known_error": "Seventeen donors' levels were 0.19 eV from measured ones on average, but the six deeper than 0.1 eV were 0.4 off and the worst 1.7."}, "notes": ["Charges from +1 to −1 were calculated, in a supercell of 54 atoms whose images lie 12.5 Å apart. There, at one mean-value k-point, away from Γ, VASP relaxed ten defect structures with PBEsol, and then, with r²SCAN+rVV10, the best at each charge that the defect held. A relaxation stops, often at its first step in the second functional, once it is predicted to gain under 4 meV more in the first or 8 meV in the second, and that gain is counted. One that runs out of steps may have up to 50 meV left. The size correction (after Kumagai and Oba) uses a static permittivity of 10.8.", "Only the nearest neighbours are listed, so longer bonds may be left out.", "The remaining notes are on the crystal's structure and ground state.", "The gap in r²SCAN+rVV10 is typically 20 to 30% too narrow, by our tests."], "caution": "Some of these results are doubtful; see the notes after them.", "values": {"host_band_gap_eV": 3.61, "stable_charges": [1, 0], "transition_levels": [{"charges": "+1/0", "above_valence_band_eV": 3.21, "below_conduction_band_eV": 0.39}]}, "structure": {"cell": {"a": 5.908}, "sites": [["Ca", "4a", 0, 0, 0], ["Se", "4b", 0.5, 0.5, 0.5]], "relaxed_in": "r²SCAN+rVV10", "starting_structure": "a measured one from the Crystallography Open Database"}, "ground_state": {"method": "r²SCAN+rVV10", "program": "our DFT code", "energy_above_hull_meV_per_atom": 0, "magnetic_order": "none"}, "notes_on_the_results": {"notes": ["VASP then ran DD-RSH-CAM on two of the defect's structures and on the perfect cell, with the atoms held. Those are the states that were stable in r²SCAN or might become so, and the hybrid hasn't tested any other charge. The valence-band top is the perfect cell's highest level, moved by r²SCAN's step from its k-point to the true top, and the gap of 3.6 eV is DD-RSH-CAM's by our DFT code. DD-RSH-CAM's share of exact exchange falls from 100% at short range to 20% at long range, which is the inverse of the crystal's electronic permittivity, and is half way between at 0.4 Å.", "As the Fermi level rises through the gap, the defect's charge goes from +1 to 0. (+1/0) lies 3.21 eV above the valence-band top and 0.39 eV below the conduction-band bottom. No negative state was found to be stable in the gap.", "Counting from the valence-band top, the study from r²SCAN+rVV10's energies, in HSE06's gap of 3.0 eV, has (+1/0) at 2.71 eV. That puts (+1/0) 0.25 eV below HSE06's conduction-band bottom.", "At a charge of +1, it has 3 Ca at 2.42 Å, where Se had 6 Ca at 2.95 Å (of which 3 Ca are now 3.68 Å away), and lies 0.8 Å off the site. At a charge of 0, with one unpaired electron and 64% of the atoms' spin on three Ca and one F, it has 3 Ca at 2.31 Å, where Se had 6 Ca at 2.95 Å (of which 3 Ca are now 3.85 Å away), and lies 1.2 Å off the site.", "At a charge of −1 the extra electrons spread widely from each of the search's usual starting structures that settled in PBEsol, whose conduction band lies too low. So three distorted starting structures were relaxed again at a k-point where that band lies 0.27 eV higher. None gave a settled structure with those electrons localised in the gap. A DX centre isn't ruled out."]}, "run_times": {"this_property": ["Our DFT code, r²SCAN DFPT permittivity and Born charges with their ground state (2 atoms, 6×6×6 k-mesh, further k-points of its own for the field's response): 8 s on 4 vCPUs (AMD EPYC).", "Our DFT code, RPA@r²SCAN dielectric matrix at one q-point with its ground state (2 atoms, 2×2×2 k-mesh, 463 empty bands, 150 eV screening cutoff): 4 s on 4 vCPUs (AMD EPYC).", "Our DFT code, DD-RSH-CAM single point (2 atoms, 6×6×6 k-mesh): 7 s on 16 vCPUs (AMD EPYC).", "Our DFT code, r²SCAN single point, 2 runs (2 atoms): 4 s (6×6×6 k-mesh) and 4 s (9×9×9 k-mesh) on 4 vCPUs (AMD EPYC).", "Our DFT code, r²SCAN single point with band energies, 2 runs (2 atoms, 6×6×6 k-mesh): 4 s (bands at 46 k-points) and 4 s (bands at 6 k-points) on 4 vCPUs (AMD EPYC).", "Our DFT code, HSE06 single point (2 atoms, 6×6×6 k-mesh): 4 s on 16 vCPUs (AMD EPYC).", "Our DFT code, r²SCAN single point with band energies (2 atoms, 7×7×7 k-mesh, bands at 4 k-points): 4 s on 4 vCPUs (AMD EPYC).", "Our DFT code, r²SCAN DFPT Γ-point phonons, permittivity and Born charges with their ground state (2 atoms, 6×6×6 k-mesh, further k-points of its own for the field's response): 11 s on 4 vCPUs (AMD EPYC).", "pydefect, finite-size charge corrections, 9 runs: 2 to 3 s each on 4 vCPUs (AMD EPYC), summing to 24 s.", "Its runs, timed or not, include those on the perfect crystal, and the semilocal search for the defect's structures."]}}